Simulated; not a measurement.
{"material": "amorphous Ga₀.₆Si₀.₄O₁.₇ on GaN", "family": "amorphous insulators on GaN and silicon carbide", "design": {"channel": "GaN", "host": "Ga", "guest": "Si", "share": 0.4, "nitrogen": 0}, "what": "one periodic stack of amorphous Ga₀.₆Si₀.₄O₁.₇ and GaN(0001), with two interfaces", "formula": "Ga148H18N120O89Si19", "method": "Quenched from the melt with the learned potential PET-MAD, and partly relaxed in r²SCAN with the channel's inner planes held. The barriers use this stack's line-up, HSE06 edges for the channel, and dielectric-dependent PBE0 edges for the vibrating glass. The channel is two mirrored halves, whose backs are capped with hydrogen and face each other across a gap.", "check_against_measurements": {"summary": "Barriers for holes were compared with 18 photoemission values from three groups, mostly of simple oxides on GaN. A change of insulator within one group's values was 0.63 eV off, against 1.03 eV for predicting no change, but among the metal oxides alone it was hardly better than predicting no change. Barriers for electrons failed the same check (1.6 eV off, no better than no change), and oxynitrides, the interface's own dipole and the other properties are unchecked.", "properties": {"barrier for holes": {"bar": "missed, with an error in a change of 0.63 eV, where 0.5 was allowed and predicting no change gives 1.03", "least_change_taken_as_resolved": "0.65 eV"}}, "failed": {"barrier for electrons": "an error in a change of 1.63 eV, against a bar of 0.50 and 1.60 for predicting no change"}}, "known_limit": "Against 12 measured cases on GaN and SiC, ten of this method's conduction edges were within about 0.8 eV, as often high as low. MgO's was about 3 eV too low, and that of an oxide of Al and Ti 1.5 eV too high. So a change in the barrier for electrons between insulators was no better than predicting none.", "caveats": ["By our own rule, a cell is partly crystallised if its cations' strongest Bragg peak is over half a perfect crystal's. Glassy ones have 0.15 to 0.4 of it, and some lie between.", "The hybrid's gaps of these glasses can miss those of real films by about 2 eV either way. Silica's is 9.9 eV against a measured 8.9 (Afanas'ev and Stesmans, 2000), and MgO's barriers on GaN are 2.3 eV for holes and 0.1 for electrons, against a measured 1.2 and 2.8 (Supardan and colleagues, 2019)."], "against_photoemission": "This very pair wasn't compared. In the check's Ga₂O₃ on GaN, the insulator's conduction edge over the channel's valence edge is 0.38 eV below one group's measured value, and the barrier for holes is within 0.1 eV of one group's measured value. This design may miss by another amount.", "quench_ps": 13.8, "partly_crystallised": false, "strongest_bragg_peak_of_the_cations": 0.193, "barriers_ev": {"electrons": 1.953, "holes": 1.28}, "r2scan_gap_at_one_k_point_ev": 0.268, "largest_force_left_ev_angstrom": 0.055, "structure_from_learned_potential": {"lattice_angstrom": [[9.567, 5.524, 0.0], [-9.567, 5.524, 0.0], [0.0, 0.0, 50.123]], "sites_fractional": [["Ga", 0.9971, 0.4921, 0.5581], ["Ga", 0.1746, 0.8289, 0.5599], ["Ga", 0.9981, 0.9969, 0.5579], ["Ga", 0.1684, 0.3322, 0.5573], ["Ga", 0.3266, 0.6795, 0.5598], ["Ga", 0.3287, 0.167, 0.5625], ["Ga", 0.5033, 0.4977, 0.5625], ["Ga", 0.6643, 0.8329, 0.5609], ["Ga", 0.5002, 0.0072, 0.5608], ["Ga", 0.6682, 0.3364, 0.5631], ["Ga", 0.8317, 0.6702, 0.5606], ["Ga", 0.8339, 0.1603, 0.5584], ["N", 0.158, 0.6587, 0.5452], ["N", 0.3322, 0.0029, 0.5477], ["N", 0.1675, 0.1671, 0.5458], ["N", 0.3358, 0.5084, 0.5501], ["N", 0.4972, 0.8382, 0.5478], ["N", 0.4993, 0.3272, 0.5479], ["N", 0.6634, 0.6666, 0.5474], ["N", 0.8293, 0.9932, 0.5459], ["N", 0.6691, 0.1701, 0.5481], ["N", 0.8313, 0.5004, 0.5488], ["N", 0.0054, 0.8303, 0.5478], ["N", 0.0005, 0.3288, 0.5451], ["Ga", 0.1658, 0.6659, 0.507], ["Ga", 0.3332, 0.0013, 0.5086], ["Ga", 0.1676, 0.1664, 0.5075], ["Ga", 0.3349, 0.5019, 0.5089], ["Ga", 0.5002, 0.8346, 0.5084], ["Ga", 0.4998, 0.3316, 0.509], ["Ga", 0.6658, 0.6667, 0.5086], ["Ga", 0.8325, 0.9988, 0.5076], ["Ga", 0.6667, 0.1676, 0.5087], ["Ga", 0.832, 0.4996, 0.5087], ["Ga", 0.001, 0.8323, 0.5084], ["Ga", 0.0, 0.3325, 0.507], ["N", 0.0, 0.5, 0.4952], ["N", 0.1667, 0.8333, 0.4952], ["N", 0.0, 0.0, 0.4952], ["N", 0.1667, 0.3333, 0.4952], ["N", 0.3333, 0.6667, 0.4952], ["N", 0.3333, 0.1667, 0.4952], ["N", 0.5, 0.5, 0.4952], ["N", 0.6667, 0.8333, 0.4952], ["N", 0.5, 0.0, 0.4952], ["N", 0.6667, 0.3333, 0.4952], ["N", 0.8333, 0.6667, 0.4952], ["N", 0.8333, 0.1667, 0.4952], ["Ga", 0.0, 0.5, 0.4561], ["Ga", 0.1667, 0.8333, 0.4561], ["Ga", 0.0, 0.0, 0.4561], ["Ga", 0.1667, 0.3333, 0.4561], ["Ga", 0.3333, 0.6667, 0.4561], ["Ga", 0.3333, 0.1667, 0.4561], ["Ga", 0.5, 0.5, 0.4561], ["Ga", 0.6667, 0.8333, 0.4561], ["Ga", 0.5, 0.0, 0.4561], ["Ga", 0.6667, 0.3333, 0.4561], ["Ga", 0.8333, 0.6667, 0.4561], ["Ga", 0.8333, 0.1667, 0.4561], ["N", 0.1667, 0.6667, 0.4434], ["N", 0.3333, 1.0, 0.4434], ["N", 0.1667, 0.1667, 0.4434], ["N", 0.3333, 0.5, 0.4434], ["N", 0.5, 0.8333, 0.4434], ["N", 0.5, 0.3333, 0.4434], ["N", 0.6667, 0.6667, 0.4434], ["N", 0.8333, 1.0, 0.4434], ["N", 0.6667, 0.1667, 0.4434], ["N", 0.8333, 0.5, 0.4434], ["N", 0.0, 0.8333, 0.4434], ["N", 1.0, 0.3333, 0.4434], ["Ga", 0.1667, 0.6667, 0.4043], ["Ga", 0.3333, 1.0, 0.4043], ["Ga", 0.1667, 0.1667, 0.4043], ["Ga", 0.3333, 0.5, 0.4043], ["Ga", 0.5, 0.8333, 0.4043], ["Ga", 0.5, 0.3333, 0.4043], ["Ga", 0.6667, 0.6667, 0.4043], ["Ga", 0.8333, 1.0, 0.4043], ["Ga", 0.6667, 0.1667, 0.4043], ["Ga", 0.8333, 0.5, 0.4043], ["Ga", 0.0, 0.8333, 0.4043], ["Ga", 1.0, 0.3333, 0.4043], ["N", 0.0, 0.5, 0.3916], ["N", 0.1667, 0.8333, 0.3916], ["N", 0.0, 0.0, 0.3916], ["N", 0.1667, 0.3333, 0.3916], ["N", 0.3333, 0.6667, 0.3916], ["N", 0.3333, 0.1667, 0.3916], ["N", 0.5, 0.5, 0.3916], ["N", 0.6667, 0.8333, 0.3916], ["N", 0.5, 0.0, 0.3916], ["N", 0.6667, 0.3333, 0.3916], ["N", 0.8333, 0.6667, 0.3916], ["N", 0.8333, 0.1667, 0.3916], ["Ga", 0.0, 0.5, 0.3525], ["Ga", 0.1667, 0.8333, 0.3525], ["Ga", 0.0, 0.0, 0.3525], ["Ga", 0.1667, 0.3333, 0.3525], ["Ga", 0.3333, 0.6667, 0.3525], ["Ga", 0.3333, 0.1667, 0.3525], ["Ga", 0.5, 0.5, 0.3525], ["Ga", 0.6667, 0.8333, 0.3525], ["Ga", 0.5, 0.0, 0.3525], ["Ga", 0.6667, 0.3333, 0.3525], ["Ga", 0.8333, 0.6667, 0.3525], ["Ga", 0.8333, 0.1667, 0.3525], ["N", 0.1667, 0.6667, 0.3397], ["N", 0.3333, 1.0, 0.3397], ["N", 0.1667, 0.1667, 0.3397], ["N", 0.3333, 0.5, 0.3397], ["N", 0.5, 0.8333, 0.3397], ["N", 0.5, 0.3333, 0.3397], ["N", 0.6667, 0.6667, 0.3397], ["N", 0.8333, 1.0, 0.3397], ["N", 0.6667, 0.1667, 0.3397], ["N", 0.8333, 0.5, 0.3397], ["N", 0.0, 0.8333, 0.3397], ["N", 1.0, 0.3333, 0.3397], ["H", 0.3333, 1.0, 0.3194], ["H", 0.1667, 0.1667, 0.3194], ["H", 0.3333, 0.5, 0.3194], ["H", 0.5, 0.8333, 0.3194], ["H", 0.6667, 0.6667, 0.3194], ["H", 0.6667, 0.1667, 0.3194], ["H", 0.8333, 0.5, 0.3194], ["H", 0.0, 0.8333, 0.3194], ["H", 1.0, 0.3333, 0.3194], ["Ga", 0.0077, 0.504, 0.9997], ["Ga", 0.1689, 0.8352, 0.0004], ["Ga", 0.9915, 0.9901, 0.9977], ["Ga", 0.1611, 0.3305, 0.0012], ["Ga", 0.338, 0.669, 0.0003], ["Ga", 0.3305, 0.1657, 0.0029], ["Ga", 0.4921, 0.4927, 0.0001], ["Ga", 0.6634, 0.8335, 0.0014], ["Ga", 0.4997, 0.001, 0.0022], ["Ga", 0.6681, 0.3274, 0.0002], ["Ga", 0.8255, 0.6606, 0.0004], ["Ga", 0.8348, 0.1655, 0.0034], ["N", 0.1706, 0.6704, 0.0127], ["N", 0.332, 1.0, 0.014], ["N", 0.1597, 0.1611, 0.0122], ["N", 0.3297, 0.4973, 0.0126], ["N", 0.4995, 0.836, 0.0139], ["N", 0.5017, 0.3309, 0.013], ["N", 0.6584, 0.6617, 0.0132], ["N", 0.8334, 0.9977, 0.0136], ["N", 0.6663, 0.1647, 0.014], ["N", 0.8352, 0.4972, 0.0116], ["N", 0.9978, 0.8264, 0.0121], ["N", 0.0008, 0.3363, 0.014], ["Ga", 0.1673, 0.6673, 0.0517], ["Ga", 0.3329, 0.9995, 0.0526], ["Ga", 0.1645, 0.1652, 0.0517], ["Ga", 0.3332, 0.4999, 0.0519], ["Ga", 0.5002, 0.8336, 0.0524], ["Ga", 0.501, 0.3336, 0.0521], ["Ga", 0.6655, 0.6659, 0.0519], ["Ga", 0.834, 0.9993, 0.0521], ["Ga", 0.6665, 0.1668, 0.0526], ["Ga", 0.8341, 0.4998, 0.0514], ["Ga", 0.9999, 0.8328, 0.0514], ["Ga", 0.0007, 0.3345, 0.0525], ["N", 0.0, 0.5, 0.0646], ["N", 0.1667, 0.8333, 0.0646], ["N", 0.0, 0.0, 0.0646], ["N", 0.1667, 0.3333, 0.0646], ["N", 0.3333, 0.6667, 0.0646], ["N", 0.3333, 0.1667, 0.0646], ["N", 0.5, 0.5, 0.0646], ["N", 0.6667, 0.8333, 0.0646], ["N", 0.5, 0.0, 0.0646], ["N", 0.6667, 0.3333, 0.0646], ["N", 0.8333, 0.6667, 0.0646], ["N", 0.8333, 0.1667, 0.0646], ["Ga", 0.0, 0.5, 0.1036], ["Ga", 0.1667, 0.8333, 0.1036], ["Ga", 0.0, 0.0, 0.1036], ["Ga", 0.1667, 0.3333, 0.1036], ["Ga", 0.3333, 0.6667, 0.1036], ["Ga", 0.3333, 0.1667, 0.1036], ["Ga", 0.5, 0.5, 0.1036], ["Ga", 0.6667, 0.8333, 0.1036], ["Ga", 0.5, 0.0, 0.1036], ["Ga", 0.6667, 0.3333, 0.1036], ["Ga", 0.8333, 0.6667, 0.1036], ["Ga", 0.8333, 0.1667, 0.1036], ["N", 0.1667, 0.6667, 0.1164], ["N", 0.3333, 1.0, 0.1164], ["N", 0.1667, 0.1667, 0.1164], ["N", 0.3333, 0.5, 0.1164], ["N", 0.5, 0.8333, 0.1164], ["N", 0.5, 0.3333, 0.1164], ["N", 0.6667, 0.6667, 0.1164], ["N", 0.8333, 1.0, 0.1164], ["N", 0.6667, 0.1667, 0.1164], ["N", 0.8333, 0.5, 0.1164], ["N", 0.0, 0.8333, 0.1164], ["N", 1.0, 0.3333, 0.1164], ["Ga", 0.1667, 0.6667, 0.1554], ["Ga", 0.3333, 1.0, 0.1554], ["Ga", 0.1667, 0.1667, 0.1554], ["Ga", 0.3333, 0.5, 0.1554], ["Ga", 0.5, 0.8333, 0.1554], ["Ga", 0.5, 0.3333, 0.1554], ["Ga", 0.6667, 0.6667, 0.1554], ["Ga", 0.8333, 1.0, 0.1554], ["Ga", 0.6667, 0.1667, 0.1554], ["Ga", 0.8333, 0.5, 0.1554], ["Ga", 0.0, 0.8333, 0.1554], ["Ga", 1.0, 0.3333, 0.1554], ["N", 0.0, 0.5, 0.1682], ["N", 0.1667, 0.8333, 0.1682], ["N", 0.0, 0.0, 0.1682], ["N", 0.1667, 0.3333, 0.1682], ["N", 0.3333, 0.6667, 0.1682], ["N", 0.3333, 0.1667, 0.1682], ["N", 0.5, 0.5, 0.1682], ["N", 0.6667, 0.8333, 0.1682], ["N", 0.5, 0.0, 0.1682], ["N", 0.6667, 0.3333, 0.1682], ["N", 0.8333, 0.6667, 0.1682], ["N", 0.8333, 0.1667, 0.1682], ["Ga", 0.0, 0.5, 0.2073], ["Ga", 0.1667, 0.8333, 0.2073], ["Ga", 0.0, 0.0, 0.2073], ["Ga", 0.1667, 0.3333, 0.2073], ["Ga", 0.3333, 0.6667, 0.2073], ["Ga", 0.3333, 0.1667, 0.2073], ["Ga", 0.5, 0.5, 0.2073], ["Ga", 0.6667, 0.8333, 0.2073], ["Ga", 0.5, 0.0, 0.2073], ["Ga", 0.6667, 0.3333, 0.2073], ["Ga", 0.8333, 0.6667, 0.2073], ["Ga", 0.8333, 0.1667, 0.2073], ["N", 0.1667, 0.6667, 0.22], ["N", 0.3333, 1.0, 0.22], ["N", 0.1667, 0.1667, 0.22], ["N", 0.3333, 0.5, 0.22], ["N", 0.5, 0.8333, 0.22], ["N", 0.5, 0.3333, 0.22], ["N", 0.6667, 0.6667, 0.22], ["N", 0.8333, 1.0, 0.22], ["N", 0.6667, 0.1667, 0.22], ["N", 0.8333, 0.5, 0.22], ["N", 0.0, 0.8333, 0.22], ["N", 1.0, 0.3333, 0.22], ["H", 0.3333, 1.0, 0.2404], ["H", 0.1667, 0.1667, 0.2404], ["H", 0.3333, 0.5, 0.2404], ["H", 0.5, 0.8333, 0.2404], ["H", 0.6667, 0.6667, 0.2404], ["H", 0.6667, 0.1667, 0.2404], ["H", 0.8333, 0.5, 0.2404], ["H", 0.0, 0.8333, 0.2404], ["H", 1.0, 0.3333, 0.2404], ["Si", 0.0233, 0.7051, 0.7133], ["Si", 0.2608, 0.4994, 0.7044], ["Ga", 0.2859, 0.2912, 0.9472], ["O", 0.8556, 0.7295, 0.9136], ["Ga", 0.5372, 0.0204, 0.7466], ["O", 0.6905, 0.0211, 0.7354], ["O", 0.4977, 0.9951, 0.6822], ["O", 0.8425, 0.0942, 0.7781], ["O", 0.9105, 0.6662, 0.6885], ["O", 0.499, 0.0425, 0.9651], ["O", 0.962, 0.9381, 0.963], ["O", 0.8521, 0.1168, 0.6757], ["O", 0.088, 0.7549, 0.8693], ["Ga", 0.5378, 0.8176, 0.9362], ["Ga", 0.7569, 0.5042, 0.6758], ["Ga", 0.4707, 0.2938, 0.8447], ["Si", 0.6879, 0.6389, 0.9035], ["O", 0.8431, 0.2014, 0.9677], ["O", 0.7041, 0.1469, 0.6353], ["O", 0.7973, 0.4121, 0.802], ["Si", 0.1081, 0.1392, 0.8943], ["O", 0.0143, 0.4548, 0.5936], ["Si", 0.9026, 0.1234, 0.8075], ["O", 0.374, 0.9634, 0.8756], ["Si", 0.3507, 0.0231, 0.9527], ["O", 0.4559, 0.4282, 0.9635], ["O", 0.0377, 0.3937, 0.8769], ["O", 0.0012, 0.0063, 0.5937], ["Ga", 0.0513, 0.4531, 0.7447], ["O", 0.7171, 0.8981, 0.6484], ["O", 0.8426, 0.6787, 0.833], ["O", 0.3102, 0.1397, 0.9649], ["O", 0.8604, 0.3096, 0.923], ["O", 0.5822, 0.4647, 0.832], ["Ga", 0.6316, 0.4592, 0.9496], ["Ga", 0.8014, 0.8062, 0.9479], ["Si", 0.605, 0.1847, 0.6185], ["O", 0.276, 0.1503, 0.5983], ["O", 0.442, 0.2242, 0.8792], ["O", 0.1418, 0.2949, 0.5964], ["O", 0.8585, 0.5103, 0.8794], ["O", 0.109, 0.1852, 0.8641], ["Ga", 0.8618, 0.3472, 0.886], ["O", 0.1449, 0.3143, 0.9636], ["O", 0.7132, 0.3305, 0.602], ["O", 0.6988, 0.891, 0.8739], ["O", 0.0812, 0.1343, 0.6383], ["O", 0.1216, 0.6844, 0.9157], ["Ga", 0.0812, 0.849, 0.6651], ["O", 0.5096, 0.6503, 0.6295], ["O", 0.5073, 0.2042, 0.6393], ["O", 0.3514, 0.4194, 0.7019], ["O", 0.3753, 0.8945, 0.7341], ["Ga", 0.3561, 0.824, 0.7008], ["Si", 0.5896, 0.8126, 0.6251], ["O", 0.9533, 0.0644, 0.7354], ["O", 0.0094, 0.5786, 0.7298], ["O", 0.5614, 0.1971, 0.8329], ["O", 0.5516, 0.925, 0.8371], ["O", 0.2604, 0.9351, 0.6466], ["O", 0.3503, 0.6622, 0.6941], ["O", 0.9032, 0.2786, 0.7385], ["O", 0.2633, 0.6345, 0.864], ["O", 0.6484, 0.8645, 0.5957], ["Si", 0.9427, 0.4106, 0.805], ["O", 0.8147, 0.9963, 0.8276], ["O", 0.7216, 0.5695, 0.6425], ["O", 0.0639, 0.5201, 0.9634], ["O", 0.0296, 0.5186, 0.8321], ["O", 0.0494, 0.4611, 0.7816], ["Si", 0.1735, 0.248, 0.8345], ["Si", 0.4324, 0.3575, 0.6844], ["Si", 0.8503, 0.1188, 0.7453], ["O", 0.8134, 0.6952, 0.5958], ["O", 0.9519, 0.0818, 0.9066], ["Ga", 0.9502, 0.3102, 0.6724], ["O", 0.6642, 0.8426, 0.9652], ["Si", 0.1403, 0.4887, 0.8532], ["O", 0.5456, 0.1252, 0.7747], ["O", 0.1665, 0.797, 0.6936], ["O", 0.1716, 0.0297, 0.8936], ["O", 0.3685, 0.6952, 0.9644], ["Ga", 0.9954, 0.9555, 0.7181], ["O", 0.2006, 0.4083, 0.836], ["O", 0.4964, 0.0594, 0.5974], ["O", 0.7216, 0.164, 0.8779], ["O", 0.6199, 0.482, 0.9151], ["O", 0.597, 0.4299, 0.6939], ["O", 0.2675, 0.7893, 0.5892], ["O", 0.6424, 0.7333, 0.9221], ["Ga", 0.4071, 0.0909, 0.6666], ["O", 0.6301, 0.7303, 0.8302], ["O", 0.6648, 0.3199, 0.9621], ["Ga", 0.9201, 0.0033, 0.6553], ["Si", 0.6801, 0.6229, 0.8403], ["O", 0.7655, 0.6309, 0.9649], ["Ga", 0.9741, 0.6784, 0.899], ["O", 0.2296, 0.8642, 0.9628], ["Ga", 0.3516, 0.8968, 0.6185], ["O", 0.3759, 0.7772, 0.9177], ["Ga", 0.9516, 0.6213, 0.847], ["O", 0.4155, 0.3846, 0.6536], ["Ga", 0.6453, 0.2417, 0.7993], ["Ga", 0.9977, 0.341, 0.9487], ["O", 0.8889, 0.2566, 0.8187], ["Ga", 0.659, 0.0246, 0.6626], ["O", 0.3803, 0.062, 0.922], ["Ga", 0.6975, 0.1736, 0.9444], ["O", 0.8675, 0.175, 0.594], ["O", 0.3638, 0.1873, 0.6898], ["O", 0.8366, 0.397, 0.6645], ["O", 0.0218, 0.9673, 0.6827], ["O", 0.4835, 0.8686, 0.6351], ["Ga", 0.8856, 0.4363, 0.6272], ["O", 0.3059, 0.2325, 0.8292], ["O", 0.6666, 0.6293, 0.8728], ["Si", 0.1304, 0.136, 0.608], ["O", 0.2219, 0.2636, 0.9141], ["Si", 0.6709, 0.8832, 0.8418], ["Si", 0.8608, 0.6847, 0.625], ["Si", 0.3359, 0.074, 0.891], ["Ga", 0.5555, 0.0642, 0.8558], ["Ga", 0.2279, 0.6952, 0.9444], ["O", 0.9938, 0.3459, 0.6356], ["O", 0.9681, 0.6253, 0.6273], ["O", 0.5222, 0.4442, 0.595], ["Ga", 0.7767, 0.0413, 0.895], ["O", 0.2245, 0.4961, 0.7357], ["O", 0.6604, 0.0126, 0.9254], ["O", 0.0132, 0.8191, 0.7325], ["O", 0.9431, 0.8336, 0.6409], ["Si", 0.0033, 0.3088, 0.6048], ["Ga", 0.2633, 0.7644, 0.8855], ["O", 0.0634, 0.1649, 0.8111], ["O", 0.1108, 0.4155, 0.6888], ["Ga", 0.5293, 0.4984, 0.6287]]}, "structure_after_r2scan": {"lattice_angstrom": [[9.567, 5.524, 0.0], [-9.567, 5.524, 0.0], [0.0, 0.0, 50.123]], "sites_fractional": [["Ga", 0.998, 0.4929, 0.5577], ["Ga", 0.1768, 0.8295, 0.5595], ["Ga", 0.0003, 0.9988, 0.5577], ["Ga", 0.1702, 0.3335, 0.5567], ["Ga", 0.3289, 0.6811, 0.5602], ["Ga", 0.3299, 0.1675, 0.561], ["Ga", 0.5081, 0.4976, 0.5617], ["Ga", 0.6669, 0.8362, 0.5602], ["Ga", 0.5041, 0.0093, 0.5608], ["Ga", 0.6646, 0.3464, 0.5654], ["Ga", 0.8353, 0.6732, 0.5603], ["Ga", 0.8348, 0.1628, 0.5584], ["N", 0.16, 0.6593, 0.545], ["N", 0.3348, 0.0033, 0.5476], ["N", 0.1685, 0.1683, 0.5452], ["N", 0.3397, 0.5096, 0.5505], ["N", 0.499, 0.8393, 0.5475], ["N", 0.4971, 0.3272, 0.5466], ["N", 0.6666, 0.6693, 0.5473], ["N", 0.8327, 0.9964, 0.5456], ["N", 0.6709, 0.1755, 0.5487], ["N", 0.832, 0.5018, 0.549], ["N", 0.0083, 0.8328, 0.5473], ["N", 0.0025, 0.3305, 0.5447], ["Ga", 0.1658, 0.6658, 0.507], ["Ga", 0.3338, 0.0013, 0.5086], ["Ga", 0.1676, 0.1665, 0.5073], ["Ga", 0.3358, 0.5025, 0.509], ["Ga", 0.5003, 0.8348, 0.5084], ["Ga", 0.4999, 0.3316, 0.5085], ["Ga", 0.6664, 0.6673, 0.5086], ["Ga", 0.8331, 0.9995, 0.5076], ["Ga", 0.6669, 0.1689, 0.5094], ["Ga", 0.8314, 0.4992, 0.5091], ["Ga", 0.0014, 0.8327, 0.5083], ["Ga", 0.0, 0.3326, 0.5069], ["N", 0.0, 0.5, 0.4952], ["N", 0.1667, 0.8333, 0.4952], ["N", 0.0, 0.0, 0.4952], ["N", 0.1667, 0.3333, 0.4952], ["N", 0.3333, 0.6667, 0.4952], ["N", 0.3333, 0.1667, 0.4952], ["N", 0.5, 0.5, 0.4952], ["N", 0.6667, 0.8333, 0.4952], ["N", 0.5, 0.0, 0.4952], ["N", 0.6667, 0.3333, 0.4952], ["N", 0.8333, 0.6667, 0.4952], ["N", 0.8333, 0.1667, 0.4952], ["Ga", 0.0, 0.5, 0.4561], ["Ga", 0.1667, 0.8333, 0.4561], ["Ga", 0.0, 0.0, 0.4561], ["Ga", 0.1667, 0.3333, 0.4561], ["Ga", 0.3333, 0.6667, 0.4561], ["Ga", 0.3333, 0.1667, 0.4561], ["Ga", 0.5, 0.5, 0.4561], ["Ga", 0.6667, 0.8333, 0.4561], ["Ga", 0.5, 0.0, 0.4561], ["Ga", 0.6667, 0.3333, 0.4561], ["Ga", 0.8333, 0.6667, 0.4561], ["Ga", 0.8333, 0.1667, 0.4561], ["N", 0.1667, 0.6667, 0.4434], ["N", 0.3333, 1.0, 0.4434], ["N", 0.1667, 0.1667, 0.4434], ["N", 0.3333, 0.5, 0.4434], ["N", 0.5, 0.8333, 0.4434], ["N", 0.5, 0.3333, 0.4434], ["N", 0.6667, 0.6667, 0.4434], ["N", 0.8333, 1.0, 0.4434], ["N", 0.6667, 0.1667, 0.4434], ["N", 0.8333, 0.5, 0.4434], ["N", 0.0, 0.8333, 0.4434], ["N", 1.0, 0.3333, 0.4434], ["Ga", 0.1667, 0.6667, 0.4043], ["Ga", 0.3333, 1.0, 0.4043], ["Ga", 0.1667, 0.1667, 0.4043], ["Ga", 0.3333, 0.5, 0.4043], ["Ga", 0.5, 0.8333, 0.4043], ["Ga", 0.5, 0.3333, 0.4043], ["Ga", 0.6667, 0.6667, 0.4043], ["Ga", 0.8333, 1.0, 0.4043], ["Ga", 0.6667, 0.1667, 0.4043], ["Ga", 0.8333, 0.5, 0.4043], ["Ga", 0.0, 0.8333, 0.4043], ["Ga", 1.0, 0.3333, 0.4043], ["N", 0.0, 0.5, 0.3916], ["N", 0.1667, 0.8333, 0.3916], ["N", 0.0, 0.0, 0.3916], ["N", 0.1667, 0.3333, 0.3916], ["N", 0.3333, 0.6667, 0.3916], ["N", 0.3333, 0.1667, 0.3916], ["N", 0.5, 0.5, 0.3916], ["N", 0.6667, 0.8333, 0.3916], ["N", 0.5, 0.0, 0.3916], ["N", 0.6667, 0.3333, 0.3916], ["N", 0.8333, 0.6667, 0.3916], ["N", 0.8333, 0.1667, 0.3916], ["Ga", 0.0, 0.5, 0.3525], ["Ga", 0.1667, 0.8333, 0.3525], ["Ga", 0.0, 0.0, 0.3525], ["Ga", 0.1667, 0.3333, 0.3525], ["Ga", 0.3333, 0.6667, 0.3525], ["Ga", 0.3333, 0.1667, 0.3525], ["Ga", 0.5, 0.5, 0.3525], ["Ga", 0.6667, 0.8333, 0.3525], ["Ga", 0.5, 0.0, 0.3525], ["Ga", 0.6667, 0.3333, 0.3525], ["Ga", 0.8333, 0.6667, 0.3525], ["Ga", 0.8333, 0.1667, 0.3525], ["N", 0.1667, 0.6667, 0.3397], ["N", 0.3333, 1.0, 0.3397], ["N", 0.1667, 0.1667, 0.3397], ["N", 0.3333, 0.5, 0.3397], ["N", 0.5, 0.8333, 0.3397], ["N", 0.5, 0.3333, 0.3397], ["N", 0.6667, 0.6667, 0.3397], ["N", 0.8333, 1.0, 0.3397], ["N", 0.6667, 0.1667, 0.3397], ["N", 0.8333, 0.5, 0.3397], ["N", 0.0, 0.8333, 0.3397], ["N", 1.0, 0.3333, 0.3397], ["H", 0.3333, 1.0, 0.3194], ["H", 0.1667, 0.1667, 0.3194], ["H", 0.3333, 0.5, 0.3194], ["H", 0.5, 0.8333, 0.3194], ["H", 0.6667, 0.6667, 0.3194], ["H", 0.6667, 0.1667, 0.3194], ["H", 0.8333, 0.5, 0.3194], ["H", 0.0, 0.8333, 0.3194], ["H", 1.0, 0.3333, 0.3194], ["Ga", 0.008, 0.5049, 0.9991], ["Ga", 0.1699, 0.8366, 0.9999], ["Ga", 0.9917, 0.9908, 0.997], ["Ga", 0.1613, 0.3314, 0.0007], ["Ga", 0.3382, 0.6699, 0.9996], ["Ga", 0.331, 0.1668, 0.0025], ["Ga", 0.4933, 0.4945, 1.0], ["Ga", 0.6638, 0.8347, 0.0008], ["Ga", 0.5002, 0.0021, 0.0017], ["Ga", 0.6681, 0.3284, 0.9998], ["Ga", 0.8267, 0.6622, 0.9999], ["Ga", 0.8349, 0.1661, 0.003], ["N", 0.1712, 0.6715, 0.0123], ["N", 0.3327, 0.0012, 0.0137], ["N", 0.16, 0.1619, 0.012], ["N", 0.3303, 0.4985, 0.0124], ["N", 0.4998, 0.8367, 0.0136], ["N", 0.5021, 0.3321, 0.013], ["N", 0.6598, 0.6633, 0.0129], ["N", 0.8339, 0.9986, 0.0133], ["N", 0.6666, 0.1657, 0.0138], ["N", 0.8356, 0.4983, 0.0114], ["N", 0.9988, 0.8278, 0.0118], ["N", 0.0011, 0.3371, 0.0137], ["Ga", 0.1673, 0.6675, 0.0515], ["Ga", 0.333, 0.9996, 0.0525], ["Ga", 0.1644, 0.1653, 0.0515], ["Ga", 0.3332, 0.5001, 0.0517], ["Ga", 0.5002, 0.8337, 0.0522], ["Ga", 0.501, 0.3338, 0.052], ["Ga", 0.6656, 0.6662, 0.0518], ["Ga", 0.834, 0.9994, 0.0519], ["Ga", 0.6665, 0.1668, 0.0525], ["Ga", 0.8342, 0.5, 0.0512], ["Ga", 1.0, 0.8329, 0.0512], ["Ga", 0.0007, 0.3347, 0.0523], ["N", 0.0, 0.5, 0.0646], ["N", 0.1667, 0.8333, 0.0646], ["N", 0.0, 0.0, 0.0646], ["N", 0.1667, 0.3333, 0.0646], ["N", 0.3333, 0.6667, 0.0646], ["N", 0.3333, 0.1667, 0.0646], ["N", 0.5, 0.5, 0.0646], ["N", 0.6667, 0.8333, 0.0646], ["N", 0.5, 0.0, 0.0646], ["N", 0.6667, 0.3333, 0.0646], ["N", 0.8333, 0.6667, 0.0646], ["N", 0.8333, 0.1667, 0.0646], ["Ga", 0.0, 0.5, 0.1036], ["Ga", 0.1667, 0.8333, 0.1036], ["Ga", 0.0, 0.0, 0.1036], ["Ga", 0.1667, 0.3333, 0.1036], ["Ga", 0.3333, 0.6667, 0.1036], ["Ga", 0.3333, 0.1667, 0.1036], ["Ga", 0.5, 0.5, 0.1036], ["Ga", 0.6667, 0.8333, 0.1036], ["Ga", 0.5, 0.0, 0.1036], ["Ga", 0.6667, 0.3333, 0.1036], ["Ga", 0.8333, 0.6667, 0.1036], ["Ga", 0.8333, 0.1667, 0.1036], ["N", 0.1667, 0.6667, 0.1164], ["N", 0.3333, 1.0, 0.1164], ["N", 0.1667, 0.1667, 0.1164], ["N", 0.3333, 0.5, 0.1164], ["N", 0.5, 0.8333, 0.1164], ["N", 0.5, 0.3333, 0.1164], ["N", 0.6667, 0.6667, 0.1164], ["N", 0.8333, 1.0, 0.1164], ["N", 0.6667, 0.1667, 0.1164], ["N", 0.8333, 0.5, 0.1164], ["N", 0.0, 0.8333, 0.1164], ["N", 1.0, 0.3333, 0.1164], ["Ga", 0.1667, 0.6667, 0.1554], ["Ga", 0.3333, 1.0, 0.1554], ["Ga", 0.1667, 0.1667, 0.1554], ["Ga", 0.3333, 0.5, 0.1554], ["Ga", 0.5, 0.8333, 0.1554], ["Ga", 0.5, 0.3333, 0.1554], ["Ga", 0.6667, 0.6667, 0.1554], ["Ga", 0.8333, 1.0, 0.1554], ["Ga", 0.6667, 0.1667, 0.1554], ["Ga", 0.8333, 0.5, 0.1554], ["Ga", 0.0, 0.8333, 0.1554], ["Ga", 1.0, 0.3333, 0.1554], ["N", 0.0, 0.5, 0.1682], ["N", 0.1667, 0.8333, 0.1682], ["N", 0.0, 0.0, 0.1682], ["N", 0.1667, 0.3333, 0.1682], ["N", 0.3333, 0.6667, 0.1682], ["N", 0.3333, 0.1667, 0.1682], ["N", 0.5, 0.5, 0.1682], ["N", 0.6667, 0.8333, 0.1682], ["N", 0.5, 0.0, 0.1682], ["N", 0.6667, 0.3333, 0.1682], ["N", 0.8333, 0.6667, 0.1682], ["N", 0.8333, 0.1667, 0.1682], ["Ga", 0.0, 0.5, 0.2073], ["Ga", 0.1667, 0.8333, 0.2073], ["Ga", 0.0, 0.0, 0.2073], ["Ga", 0.1667, 0.3333, 0.2073], ["Ga", 0.3333, 0.6667, 0.2073], ["Ga", 0.3333, 0.1667, 0.2073], ["Ga", 0.5, 0.5, 0.2073], ["Ga", 0.6667, 0.8333, 0.2073], ["Ga", 0.5, 0.0, 0.2073], ["Ga", 0.6667, 0.3333, 0.2073], ["Ga", 0.8333, 0.6667, 0.2073], ["Ga", 0.8333, 0.1667, 0.2073], ["N", 0.1667, 0.6667, 0.22], ["N", 0.3333, 1.0, 0.22], ["N", 0.1667, 0.1667, 0.22], ["N", 0.3333, 0.5, 0.22], ["N", 0.5, 0.8333, 0.22], ["N", 0.5, 0.3333, 0.22], ["N", 0.6667, 0.6667, 0.22], ["N", 0.8333, 1.0, 0.22], ["N", 0.6667, 0.1667, 0.22], ["N", 0.8333, 0.5, 0.22], ["N", 0.0, 0.8333, 0.22], ["N", 1.0, 0.3333, 0.22], ["H", 0.3333, 1.0, 0.2404], ["H", 0.1667, 0.1667, 0.2404], ["H", 0.3333, 0.5, 0.2404], ["H", 0.5, 0.8333, 0.2404], ["H", 0.6667, 0.6667, 0.2404], ["H", 0.6667, 0.1667, 0.2404], ["H", 0.8333, 0.5, 0.2404], ["H", 0.0, 0.8333, 0.2404], ["H", 1.0, 0.3333, 0.2404], ["Si", 0.039, 0.7182, 0.7128], ["Si", 0.2676, 0.5017, 0.7029], ["Ga", 0.2897, 0.2976, 0.9472], ["O", 0.8508, 0.7335, 0.9127], ["Ga", 0.5645, 0.0209, 0.7468], ["O", 0.7168, 0.0343, 0.7315], ["O", 0.5076, 0.9925, 0.6807], ["O", 0.8679, 0.0841, 0.7742], ["O", 0.9288, 0.6736, 0.6874], ["O", 0.4992, 0.0433, 0.9647], ["O", 0.9608, 0.9398, 0.9623], ["O", 0.863, 0.1147, 0.6743], ["O", 0.0845, 0.7572, 0.8688], ["Ga", 0.5355, 0.8196, 0.9358], ["Ga", 0.7726, 0.511, 0.6755], ["Ga", 0.4727, 0.2961, 0.8432], ["Si", 0.6817, 0.6384, 0.9032], ["O", 0.8418, 0.1992, 0.9672], ["O", 0.7099, 0.1328, 0.6346], ["O", 0.805, 0.4309, 0.8009], ["Si", 0.1122, 0.1492, 0.8954], ["O", 0.0236, 0.4579, 0.5929], ["Si", 0.9004, 0.124, 0.8046], ["O", 0.3675, 0.9659, 0.8754], ["Si", 0.3519, 0.0268, 0.9523], ["O", 0.4588, 0.4339, 0.9633], ["O", 0.0359, 0.3976, 0.877], ["O", 0.0191, 0.0117, 0.5931], ["Ga", 0.069, 0.4677, 0.7444], ["O", 0.7264, 0.8906, 0.6469], ["O", 0.8401, 0.6834, 0.834], ["O", 0.3125, 0.1438, 0.9646], ["O", 0.8581, 0.3119, 0.9232], ["O", 0.5803, 0.4682, 0.8307], ["Ga", 0.6338, 0.4621, 0.9496], ["Ga", 0.7999, 0.8073, 0.9471], ["Si", 0.6187, 0.1825, 0.6187], ["O", 0.2925, 0.1674, 0.5972], ["O", 0.4443, 0.2258, 0.878], ["O", 0.1514, 0.3006, 0.5956], ["O", 0.8555, 0.513, 0.8793], ["O", 0.1083, 0.1904, 0.865], ["Ga", 0.8607, 0.3519, 0.8865], ["O", 0.1453, 0.316, 0.9631], ["O", 0.7299, 0.3282, 0.6027], ["O", 0.7339, 0.9055, 0.8728], ["O", 0.092, 0.1419, 0.6374], ["O", 0.1183, 0.6876, 0.9154], ["Ga", 0.1002, 0.8587, 0.6645], ["O", 0.5369, 0.6492, 0.6191], ["O", 0.5263, 0.2115, 0.6393], ["O", 0.3589, 0.4243, 0.6983], ["O", 0.4009, 0.9003, 0.7342], ["Ga", 0.3691, 0.8285, 0.7008], ["Si", 0.6039, 0.8131, 0.6225], ["O", 0.9883, 0.1026, 0.7291], ["O", 0.0283, 0.5932, 0.7294], ["O", 0.5683, 0.2008, 0.8325], ["O", 0.5428, 0.9158, 0.8432], ["O", 0.2751, 0.9402, 0.6454], ["O", 0.3541, 0.6644, 0.6923], ["O", 0.9159, 0.2932, 0.7407], ["O", 0.261, 0.6396, 0.8634], ["O", 0.664, 0.8877, 0.5942], ["Si", 0.9497, 0.4277, 0.8029], ["O", 0.7934, 0.0033, 0.8238], ["O", 0.7418, 0.5774, 0.6416], ["O", 0.0621, 0.5197, 0.9627], ["O", 0.0263, 0.5178, 0.8322], ["O", 0.0666, 0.4882, 0.7814], ["Si", 0.1716, 0.2513, 0.8355], ["Si", 0.4438, 0.3648, 0.6815], ["Si", 0.8744, 0.133, 0.7429], ["O", 0.8327, 0.7082, 0.5954], ["O", 0.9592, 0.0998, 0.9084], ["Ga", 0.9566, 0.3093, 0.6714], ["O", 0.6637, 0.8439, 0.9646], ["Si", 0.1386, 0.4924, 0.8533], ["O", 0.5841, 0.1203, 0.7763], ["O", 0.1846, 0.8115, 0.6938], ["O", 0.1721, 0.037, 0.8943], ["O", 0.3666, 0.697, 0.9637], ["Ga", 0.0202, 0.9749, 0.7169], ["O", 0.1973, 0.411, 0.836], ["O", 0.5045, 0.0591, 0.5978], ["O", 0.7255, 0.1688, 0.8774], ["O", 0.6188, 0.4825, 0.9152], ["O", 0.6076, 0.4396, 0.6915], ["O", 0.2771, 0.7915, 0.5883], ["O", 0.6358, 0.7331, 0.9214], ["Ga", 0.4224, 0.0951, 0.6658], ["O", 0.6313, 0.7361, 0.8303], ["O", 0.6641, 0.3208, 0.9618], ["Ga", 0.9337, 0.0048, 0.6543], ["Si", 0.6762, 0.6249, 0.8404], ["O", 0.7689, 0.6339, 0.9643], ["Ga", 0.9712, 0.6822, 0.8987], ["O", 0.2293, 0.868, 0.9622], ["Ga", 0.3635, 0.8929, 0.6183], ["O", 0.3746, 0.7818, 0.917], ["Ga", 0.948, 0.6221, 0.8468], ["O", 0.433, 0.3953, 0.6503], ["Ga", 0.6715, 0.2461, 0.8005], ["Ga", 0.9958, 0.3399, 0.9484], ["O", 0.8758, 0.2584, 0.8111], ["Ga", 0.6697, 0.0163, 0.6625], ["O", 0.3836, 0.0687, 0.9219], ["Ga", 0.6964, 0.1733, 0.9441], ["O", 0.8799, 0.1777, 0.5934], ["O", 0.3737, 0.1947, 0.6869], ["O", 0.8443, 0.3981, 0.6635], ["O", 0.0403, 0.9757, 0.6815], ["O", 0.4862, 0.8499, 0.6339], ["Ga", 0.898, 0.4427, 0.6267], ["O", 0.3034, 0.2353, 0.8295], ["O", 0.6524, 0.623, 0.8727], ["Si", 0.1443, 0.1449, 0.6075], ["O", 0.2337, 0.2763, 0.9136], ["Si", 0.673, 0.8878, 0.8426], ["Si", 0.8806, 0.6941, 0.6243], ["Si", 0.3357, 0.0795, 0.891], ["Ga", 0.5534, 0.069, 0.8569], ["Ga", 0.2269, 0.6986, 0.9435], ["O", 0.0036, 0.3494, 0.6351], ["O", 0.986, 0.6322, 0.6258], ["O", 0.571, 0.4474, 0.5915], ["Ga", 0.7833, 0.0488, 0.895], ["O", 0.2373, 0.4986, 0.7346], ["O", 0.6593, 0.0138, 0.9245], ["O", 0.0243, 0.8318, 0.7315], ["O", 0.9632, 0.8429, 0.64], ["Si", 0.0126, 0.3127, 0.6045], ["Ga", 0.2599, 0.769, 0.8849], ["O", 0.0569, 0.1672, 0.8128], ["O", 0.1147, 0.418, 0.6884], ["Ga", 0.5571, 0.4986, 0.6257]]}, "definitions": "The barrier for holes is the channel's valence edge less the insulator's, and that for electrons is the insulator's conduction edge less the channel's. By our own rule, the glass's valence edge passes over one filled level for every 20 anions, which in oxides usually puts it 0.2 to 0.7 eV under the highest, and with nitrogen can put it further. Its conduction edge passes over up to as many empty levels that are spread over fewer than ten atoms.", "run_times": ["r²SCAN and HSE06 on the channel's crystal (4 atoms): 11 s on 16 vCPUs (Intel Xeon).", "melt, quench and vibrations of the glass with PET-MAD, 6 runs (116 atoms): 2,761 to 3,453 s each on 4 vCPUs (AMD EPYC).", "r²SCAN relaxation of the glass in the DFT code, 6 runs (116 atoms): 217 to 787 s each on 16 vCPUs (AMD EPYC, Intel Xeon).", "levels of the glass in the DFT code, once with HSE06 and twice with dielectric-dependent PBE0, 6 runs (116 atoms): 516 to 884 s each on 16 vCPUs (AMD EPYC, Intel Xeon).", "melt and quench of the insulator on the channel with PET-MAD, 10 runs (304 atoms): 851 to 1,774 s each on 16 vCPUs (AMD EPYC, Intel Xeon).", "r²SCAN relaxation of the stack in the DFT code, 10 runs (394 atoms): 406 to 622 s each on 16 vCPUs (AMD EPYC, Intel Xeon)."]}